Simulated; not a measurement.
{"formula": "Sr2Pd2Bi", "space_group": "C2/c", "property": "orbital make-up of the electronic states", "method": {"name": "r²SCAN+rVV10, with Löwdin's projections of the states", "program": "our DFT code", "known_error": "In our tests on 61 crystals, our DFT code and VASP agreed within 0.05 eV on a centre and 1 point on a share nine times in ten, but another choice of orbitals often changes a share by 10 to 60% of itself, and typically moves a centre by 0.1 eV, or by 0.3 for an early metal's d and 0.7 for a metal's p."}, "notes": ["Our DFT code projects the states on free atoms' orbitals, made orthogonal by Löwdin's method, and our own script averages over energy, so counts and shares are approximate.", "A shell's centre is the mean energy of the middle 80% of its filled states, over all its element's atoms, and its marks are the means around their 10% and 90% points. Its count includes its share of the bonds, so a formally empty shell has one too.", "Energies are from the Fermi level, and states are counted down to −12 eV, or −17 for Bi 6s and Bi 6p. A shell may have gaps between its marks, so its centre is a mean and needn't be a level. Weight in a distant band can pull a mark far out, and the centre too.", "Densities of states are of both spins, and are converged to about 5%, except beside narrow peaks and in dips. Those at the Fermi level are averaged over about 0.1 eV, so beside a steep edge they take in its tail.", "The rest of the states lies in shells that aren't named, such as most elements' outer s, or in no orbital, as between the atoms. Most metals' empty p shells aren't projected on, so their neighbours' counts and shares take in part of that weight.", "The empty d shell of Sr is projected on for the shares, and not for the counts.", "The d shell of Sr is wide enough to take in part of the neighbours' states, so its weight at the Fermi level can be too high.", "These states are calculated without spin–orbit coupling, which would split Bi 6p."], "structure": {"cell": {"a": 10.347, "b": 5.918, "c": 8.621, "beta": 103.81}, "sites": [["Sr", "8f", 0.1487, 0.1533, 0.15], ["Pd", "8f", 0.1354, 0.3699, 0.4913], ["Bi", "4e", 0, 0.6681, 0.25]], "relaxed_in": "r²SCAN+rVV10", "starting_structure": "a calculated one from the Alexandria database"}, "values": {"filled_shells": {"Pd 4d": {"electrons_per_atom": 9.6, "centre_eV": -2.63, "lower_mark_eV": -3.7, "upper_mark_eV": -1.6}, "Bi 6s": {"electrons_per_atom": 1.8, "centre_eV": -11.16, "lower_mark_eV": -11.3, "upper_mark_eV": -7.0}, "Bi 6p": {"electrons_per_atom": 4.2, "centre_eV": -2.67, "lower_mark_eV": -4.4, "upper_mark_eV": -0.4}}, "states_at_the_fermi_level_per_eV_per_atom": 0.43, "mean_states_per_eV_per_atom_in_ranges_from_the_fermi_level": {"−1.5 to 0 eV": 0.51, "−0.3 to 0 eV": 0.62, "0 to 0.3 eV": 0.36, "0 to 1.5 eV": 0.37}, "shares_at_the_fermi_level_percent": {"Sr 4d": 30, "Bi 6p": 29, "Pd 4d": 24, "Bi 6s": 1, "the rest": 16}, "states_at_the_fermi_level_per_eV_per_atom_of_its_element": {"Sr 4d": 0.32, "Pd 4d": 0.26, "Bi 6s": 0.019, "Bi 6p": 0.63}}, "ground_state": {"method": "r²SCAN+rVV10", "program": "our DFT code", "energy_above_hull_meV_per_atom": 71, "magnetic_order": "none"}, "notes_on_the_results": {"notes": ["Within 1.5 eV of the Fermi level the density of states, per eV and atom and averaged over about 0.1 eV, is highest (0.71) at −0.25 eV. It stays above half of that from −0.62 to +0.18 eV. Within 1.5 eV of the Fermi level it is lowest (0.13) at +0.70 eV.", "The remaining notes are on the crystal's structure and ground state.", "Another structure of this formula, one from Alexandria in space group Immm, lies 12 meV per atom below the crystal."]}, "run_times": {"this_property": ["Our DFT code, r²SCAN+rVV10 single point with density of states, 2 runs (10 atoms, 245 k-points, 1,352-point k-mesh for the density of states): 66 to 72 s each on 16 vCPUs (Intel Xeon).", "Of these, the runs added for the analysis of the shells (methods run: r²SCAN+rVV10) used 19 vCPU-minutes.", "Of these, the runs added for the analysis of the Fermi level (methods run: r²SCAN+rVV10) used 18 vCPU-minutes.", "A calculation may also rest on runs that weren't added for it."]}}